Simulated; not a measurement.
{"formula": "Tl2NpGeSe4", "space_group": "P2/m", "property": "effective masses", "method": {"name": "r²SCAN+rVV10 without spin–orbit coupling or phonons, as the bare bands' conductivity masses, averaged over each edge's carriers at 300 K", "program": "The DFT code and BoltzTraP2 26.3.1", "known_error": "We have no test on magnets or on bands as narrow as its electrons', whose masses depend strongly on the functional, and whose real carriers often hop as small polarons."}, "notes": ["A carrier's mass is the harmonic mean over directions.", "The distance to the next band is the least at one k-point, among the states within 0.1 eV of the edge.", "The moments are held in their order, which a real crystal may have lost at 300 K. Another order, even of nearly the same energy, can halve or double a heavy mass.", "In reality an actinide's 5f bands are much changed by spin–orbit coupling and by correlation, which are left out, so the figures for any edge that is made of them are only a rough guide.", "The remaining notes are on the crystal's structure and ground state.", "A partly filled 5f shell has several states in r²SCAN, and a calculation can end in one that is up to 0.1 eV per atom above the lowest, with another gap and another ranking of the magnetic orders.", "The ground state's moments on neptunium are the spins alone, without the orbital moments that spin–orbit coupling brings. The real moments on neptunium, and their order, may be quite different, or they may vanish.", "r²SCAN puts the filled 5f levels of neptunium too high and the empty ones too low, so the real gap may be much wider than r²SCAN's.", "r²SCAN+rVV10 can choose the wrong magnetic order, or give one to a crystal that really has none."], "caution": "Some of these results are doubtful; see the notes after them.", "structure": {"cell": {"a": 7.164, "b": 4.146, "c": 7.873, "beta": 107.09}, "sites": [["Tl", "1a", 0, 0, 0], ["Tl", "1e", 0.5, 0.5, 0], ["Np", "1f", 0, 0.5, 0.5], ["Ge", "1g", 0.5, 0, 0.5], ["Se", "2m", 0.2354, 0, 0.7037], ["Se", "2n", 0.2626, 0.5, 0.3001]], "relaxed_in": "r²SCAN+rVV10", "starting_structure": "a calculated one from the Alexandria database"}, "values": {"electron_mass_mₑ": 5.9, "electron_masses_by_direction_mₑ": {"along b": 3.8, "along c": 4.5, "normal to the bc plane": 40}, "electron_density_of_states_mass_mₑ": 7.7, "effective_density_of_conduction_states_at_300_K_per_cm3": 5.3e+20, "distance_to_the_next_conduction_band_of_its_spin_eV": 0.0, "hole_mass_mₑ": 0.46, "hole_masses_by_direction_mₑ": {"at 6° from [101]": 0.32, "along b": 0.35, "along [10−1]": 1.8}, "hole_density_of_states_mass_mₑ": 0.53, "effective_density_of_valence_states_at_300_K_per_cm3": 9.7e+18, "distance_to_the_next_valence_band_of_its_spin_eV": 0.29}, "ground_state": {"method": "r²SCAN+rVV10", "program": "dft", "energy_above_hull_meV_per_atom": 44, "magnetic_order": "antiferromagnetic"}, "notes_on_the_results": {"notes": ["The gap of these bands, 0.49 eV, is well under HSE06's, 1.04, so their edges may be other states than the real ones, or have other shapes.", "The magnetic cell is twice as large as the crystal's primitive cell. That folds the bands, so the next band can be the same one, brought from another wavevector."]}, "run_times": {"this_property": ["r²SCAN+rVV10 single point with band energies, 7 runs (16 atoms, 100 k-points, spin-polarised): from 78 s (bands at 39 k-points) to 5.9 min (bands at 320 k-points) on 16 vCPUs, summing to 18 min.", "BoltzTraP2, band interpolation and Boltzmann transport (16 atoms, 12 bands, 650 irreducible k-points): 21 s on 4 vCPUs (Intel Xeon).", "Together these used 4.7 vCPU-hours."]}}